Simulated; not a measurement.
{"formula": "Hf6Co16Si7", "space_group": "Fm-3m", "property": "phonon spectrum", "method": {"name": "harmonic phonons by finite displacements in r²SCAN", "program": "The DFT code for the forces and phonopy 4.13 for the interpolation, with our own scripts for the force constants and sums", "known_error": "In our tests on crystals that r²SCAN makes magnetic metals, the highest optical frequency at Γ, without any longitudinal shift, was typically 4% from the measured one and at worst 19% (12 crystals), but it gave a stable ferromagnet (hcp Co) a large imaginary mode in two programs."}, "notes": ["The force constants are from frozen waves at 3 distinct wavevectors, on a superlattice that is at least 15 Å across.", "The electrons are smeared by 0.15 eV, which weakens any anomaly that comes from the Fermi surface.", "The sums over the modes are given whether or not the crystal survives to each temperature, and leave out anharmonicity, thermal expansion, the electrons' part and the spins' part.", "The k-points can move a metal's low modes far: in our tests a denser mesh raised one by half in one metal, and made a large imaginary one real in another.", "The spectrum is that of this magnetic state, and weak moments that the real metal lacks could hide an instability.", "An instability that the Fermi surface causes between the calculated wavevectors could be missed, as could a weak one to a uniform strain.", "The Debye temperature is that of a Debye spectrum with the same mean frequency, and can lie far from the usual one, which rests on the sound waves.", "The dispersion's lines are in the reciprocal axes of the conventional cell, and run from Γ up to the wave that doubles the primitive cell. A point with * is interpolated, which is least sure for the lowest branches, and can make a real mode imaginary.", "The values leave out spin–orbit coupling.", "The remaining notes are on the crystal's structure and ground state.", "r²SCAN can give a metal moments that are too large, or that the real one lacks, and can choose the wrong order."], "structure": {"cell": {"a": 11.3}, "sites": [["Hf", "24e", 0.293, 0, 0], ["Co", "32f", 0.1197, 0.1197, 0.1197], ["Co", "32f", 0.3272, 0.3272, 0.3272], ["Si", "4a", 0, 0, 0], ["Si", "24d", 0, 0.25, 0.25]], "relaxed_in": "r²SCAN", "starting_structure": "a calculated one from the Materials Project"}, "values": {"has_imaginary_modes": false, "highest_frequency_cm-1": 456, "optical_frequencies_at_gamma_cm-1": [89, 89, 118, 118, 118, 118, 118, 118, 122, 122, 122, 138, 142, 142, 142, 144, 144, 144, 181, 181, 181, 186, 186, 189, 189, 189, 192, 192, 192, 197, 197, 197, 209, 209, 209, 212, 212, 220, 220, 224, 224, 224, 233, 233, 233, 238, 238, 238, 249, 249, 249, 250, 250, 250, 254, 293, 294, 300, 300, 300, 304, 304, 305, 305, 305, 310, 310, 310, 310, 360, 360, 360, 367, 367, 367, 374, 374, 374, 419, 447, 447, 447, 456, 456], "frequencies_at_zone_boundary_cm-1": {"L": [78, 78, 82, 82, 102, 102, 110, 115, 118, 121, 122, 122, 126, 126, 127, 127, 132, 141, 154, 154, 162, 162, 170, 177, 184, 184, 185, 189, 189, 189, 189, 194, 200, 200, 203, 206, 211, 211, 215, 215, 220, 222, 222, 223, 223, 231, 236, 237, 237, 242, 247, 247, 247, 250, 250, 260, 262, 262, 279, 284, 290, 290, 298, 299, 299, 299, 303, 304, 304, 304, 304, 329, 361, 367, 367, 368, 368, 369, 374, 374, 374, 431, 433, 451, 451, 451, 451], "X": [86, 88, 88, 93, 93, 98, 104, 111, 111, 120, 120, 121, 126, 132, 132, 132, 134, 142, 146, 146, 147, 168, 168, 182, 186, 189, 190, 190, 192, 194, 194, 196, 196, 196, 202, 209, 214, 215, 215, 216, 220, 220, 222, 223, 225, 225, 225, 242, 242, 245, 245, 247, 247, 249, 250, 255, 269, 276, 276, 279, 283, 283, 288, 295, 299, 300, 301, 304, 304, 305, 305, 329, 364, 366, 366, 368, 368, 371, 373, 376, 376, 433, 442, 444, 444, 446, 456]}, "dispersion_cm-1": {"(ζ, 0, 0)": {"ζ = 0": [0, 0, 0, 89, 89, 118, 118, 118, 118, 118, 118, 122, 122, 122, 138, 142, 142, 142, 144, 144, 144, 181, 181, 181, 185, 185, 189, 189, 189, 192, 192, 192, 197, 197, 197, 209, 209, 209, 212, 212, 220, 220, 224, 224, 224, 233, 233, 233, 238, 238, 238, 249, 249, 249, 250, 250, 250, 254, 293, 294, 300, 300, 300, 304, 304, 305, 305, 305, 310, 310, 310, 310, 360, 360, 360, 367, 367, 367, 374, 374, 374, 419, 447, 447, 447, 456, 456], "ζ = 1/2*": [50, 50, 81, 87, 92, 112, 112, 115, 115, 119, 121, 122, 122, 125, 134, 134, 136, 144, 146, 146, 163, 165, 177, 177, 182, 184, 184, 186, 190, 194, 194, 195, 197, 200, 200, 210, 213, 213, 215, 215, 217, 218, 218, 221, 227, 229, 229, 240, 242, 242, 247, 248, 249, 249, 250, 256, 261, 261, 276, 291, 293, 297, 297, 299, 300, 302, 304, 304, 305, 305, 305, 321, 362, 364, 364, 368, 368, 369, 373, 374, 374, 423, 446, 446, 447, 452, 456], "ζ = 1": [86, 88, 88, 93, 93, 98, 104, 111, 111, 120, 120, 121, 126, 132, 132, 132, 134, 142, 146, 146, 147, 168, 168, 182, 186, 189, 190, 190, 192, 194, 194, 196, 196, 196, 202, 209, 214, 215, 215, 216, 220, 220, 222, 223, 225, 225, 225, 242, 242, 245, 245, 247, 247, 249, 250, 255, 269, 276, 276, 279, 283, 283, 288, 295, 299, 300, 301, 304, 304, 305, 305, 329, 364, 366, 366, 368, 368, 371, 373, 376, 376, 433, 442, 444, 444, 446, 456]}, "(ζ, ζ, 0)": {"ζ = 0": [0, 0, 0, 89, 89, 118, 118, 118, 118, 118, 118, 122, 122, 122, 138, 142, 142, 142, 144, 144, 144, 181, 181, 181, 185, 185, 189, 189, 189, 192, 192, 192, 197, 197, 197, 209, 209, 209, 212, 212, 220, 220, 224, 224, 224, 233, 233, 233, 238, 238, 238, 249, 249, 249, 250, 250, 250, 254, 293, 294, 300, 300, 300, 304, 304, 305, 305, 305, 310, 310, 310, 310, 360, 360, 360, 367, 367, 367, 374, 374, 374, 419, 447, 447, 447, 456, 456], "ζ = 1/2*": [68, 69, 88, 90, 101, 108, 109, 111, 116, 117, 119, 120, 126, 127, 130, 133, 136, 139, 146, 155, 160, 164, 172, 175, 183, 183, 184, 188, 190, 191, 193, 198, 199, 201, 203, 204, 212, 214, 217, 217, 219, 220, 221, 222, 223, 231, 236, 237, 237, 246, 246, 248, 248, 249, 252, 252, 261, 269, 276, 284, 287, 292, 295, 296, 299, 301, 302, 303, 303, 305, 307, 329, 363, 363, 365, 368, 369, 372, 373, 374, 374, 428, 440, 444, 450, 452, 454], "ζ = 1": [86, 88, 88, 93, 93, 98, 104, 111, 111, 120, 120, 121, 126, 132, 132, 132, 134, 142, 146, 146, 147, 168, 168, 182, 186, 189, 190, 190, 192, 194, 194, 196, 196, 196, 202, 209, 214, 215, 215, 216, 220, 220, 222, 223, 225, 225, 225, 242, 242, 245, 245, 247, 247, 249, 250, 255, 269, 276, 276, 279, 283, 283, 288, 295, 299, 300, 301, 304, 304, 305, 305, 329, 364, 366, 366, 368, 368, 371, 373, 376, 376, 433, 442, 444, 444, 446, 456]}, "(ζ, ζ, ζ)": {"ζ = 0": [0, 0, 0, 89, 89, 118, 118, 118, 118, 118, 118, 122, 122, 122, 138, 142, 142, 142, 144, 144, 144, 181, 181, 181, 185, 185, 189, 189, 189, 192, 192, 192, 197, 197, 197, 209, 209, 209, 212, 212, 220, 220, 224, 224, 224, 233, 233, 233, 238, 238, 238, 249, 249, 249, 250, 250, 250, 254, 293, 294, 300, 300, 300, 304, 304, 305, 305, 305, 310, 310, 310, 310, 360, 360, 360, 367, 367, 367, 374, 374, 374, 419, 447, 447, 447, 456, 456], "ζ = 1/4*": [45, 45, 73, 89, 89, 112, 112, 117, 119, 120, 120, 121, 123, 123, 136, 136, 136, 141, 148, 148, 156, 175, 175, 182, 182, 182, 183, 187, 187, 192, 192, 193, 198, 198, 200, 211, 213, 213, 214, 214, 218, 218, 219, 224, 224, 235, 235, 235, 236, 244, 244, 249, 249, 249, 250, 255, 255, 257, 283, 293, 296, 297, 297, 300, 300, 302, 305, 305, 306, 306, 306, 320, 362, 363, 363, 367, 368, 368, 373, 373, 374, 422, 443, 448, 448, 455, 455], "ζ = 1/2": [78, 78, 82, 82, 102, 102, 110, 115, 118, 121, 122, 122, 126, 126, 127, 127, 132, 141, 154, 154, 162, 162, 170, 177, 184, 184, 185, 189, 189, 189, 189, 194, 200, 200, 203, 206, 211, 211, 215, 215, 220, 222, 222, 223, 223, 231, 236, 237, 237, 242, 247, 247, 247, 250, 250, 260, 262, 262, 279, 284, 290, 290, 298, 299, 299, 299, 303, 304, 304, 304, 304, 329, 361, 367, 367, 368, 368, 369, 374, 374, 374, 431, 433, 451, 451, 451, 451]}}, "density_of_states": {"bin_width_cm-1": 25, "percent_of_modes": [0, 0, 1, 4, 9, 8, 4, 12, 13, 11, 5, 8, 7, 1, 10, 0, 0, 4, 2]}, "mean_frequency_cm-1": 237, "mean_frequency_by_element_cm-1": {"Hf": 124, "Co": 236, "Si": 338}, "debye_temperature_of_the_mean_frequency_K": 455, "widest_gap_cm-1": 43, "branch_groups": [{"branches": 72, "range_cm-1": [0, 333], "kinetic_energy_percent": {"Co": 62, "Hf": 25, "Si": 13}}, {"branches": 9, "range_cm-1": [360, 376], "kinetic_energy_percent": {"Si": 75, "Co": 23}}, {"branches": 6, "range_cm-1": [419, 456], "kinetic_energy_percent": {"Si": 79, "Co": 21}}], "zero_point_energy_meV_per_atom": 44.1, "vibrational_free_energy_meV_per_atom": {"50 K": 44, "100 K": 42, "200 K": 30, "298 K": 8, "600 K": -100, "1000 K": -301}, "vibrational_entropy_J_per_K_mol_atoms": {"50 K": 1.3, "100 K": 6.2, "200 K": 17.1, "298 K": 25.4, "600 K": 41.7, "1000 K": 54.2}, "isochoric_heat_capacity_J_per_K_mol_atoms": {"50 K": 3.6, "100 K": 11.3, "200 K": 19.4, "298 K": 22.1, "600 K": 24.2, "1000 K": 24.7}, "isochoric_specific_heat_at_298_K_J_per_g_K": 0.29, "mean_on_site_force_constant_N_per_m": {"Hf": 178, "Co": 208, "Si": 200}, "rms_displacement_along_one_axis_at_298_K_Å": {"Hf": 0.059, "Co": 0.058, "Si": 0.062}, "rms_displacement_along_one_axis_at_0_K_Å": {"Hf": 0.029, "Co": 0.037, "Si": 0.044}}, "ground_state": {"method": "r²SCAN", "program": "dft", "energy_above_hull_meV_per_atom": 0, "magnetic_order": "antiferromagnetic"}, "notes_on_the_results": {"notes": ["The zone's boundary is listed only where a wave doubles the cell. The softest mode there has 79% of its kinetic energy on Hf and 17% on Co, and moves the atoms mostly across the wavevector. Hf moves furthest.", "The forces are those of its calculated antiferromagnetic order at 0 K."]}, "run_times": {"this_property": ["r²SCAN single point, 29 runs (spin-polarised): from 48 s (29 atoms, 6×6×6 k-mesh) to 29 min (58 atoms, 108 k-points) on 16 vCPUs, summing to 5.5 h.", "phonopy, phonon spectrum and thermal properties from given force constants (29 atoms): 3 s on 4 vCPUs (AMD EPYC).", "phonopy, phonon density of states from given force constants (29 atoms): 2 s on 4 vCPUs (AMD EPYC).", "phonopy, phonon dispersion from given force constants (29 atoms): 2 s on 4 vCPUs (AMD EPYC).", "Together these used 88 vCPU-hours."]}}